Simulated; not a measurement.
{"formula": "Gd3OSF5", "space_group": "Pm", "property": "Bader charges", "method": {"name": "r²SCAN, with Bader's analysis of the density", "program": "our DFT code", "known_error": "In our tests on over 100 crystals, our DFT code's and VASP's mean charges of an element differed by 0.01 e in the median, and by about 0.3 e at most, in perchlorates, where our DFT code's match a calculation with all the electrons."}, "notes": ["Sites are numbered by element in the order of the structure's list, and are given only where an element's atoms differ by 0.05 e or more.", "A Bader charge is not an oxidation state: in a salt it's usually smaller, and in an alloy it also counts how the atoms share the space.", "Our own script averages the atoms' charges, and gives any maximum of the density on a bond between two like atoms of a non-metal or metalloid to those atoms.", "The remaining notes are on the crystal's structure and ground state.", "The gap of a halide in r²SCAN is typically 25 to 35% too narrow, by our tests.", "r²SCAN can choose the wrong magnetic order, or give one to a crystal that really has none."], "caution": "The crystal's structure or ground state is in some doubt; see the notes after the results.", "structure": {"cell": {"a": 9.454, "b": 3.724, "c": 9.509, "beta": 119.56}, "sites": [["Gd", "1a", 0, 0, 0], ["Gd", "1a", 0.1671, 0, 0.6868], ["Gd", "1a", 0.4516, 0, 0.1384], ["Gd", "1b", 0.2725, 0.5, 0.3755], ["Gd", "1b", 0.5725, 0.5, 0.868], ["Gd", "1b", 0.7455, 0.5, 0.5573], ["O", "1a", 0.251, 0, 0.2196], ["O", "1a", 0.4321, 0, 0.8842], ["S", "1a", 0.539, 0, 0.6039], ["S", "1b", 0.1952, 0.5, 0.9337], ["F", "1a", 0.1429, 0, 0.4336], ["F", "1a", 0.7102, 0, 0.3917], ["F", "1a", 0.7551, 0, 0.9977], ["F", "1a", 0.9152, 0, 0.7054], ["F", "1b", 0.0123, 0.5, 0.1534], ["F", "1b", 0.2983, 0.5, 0.6458], ["F", "1b", 0.4906, 0.5, 0.3184], ["F", "1b", 0.5969, 0.5, 0.1224], ["F", "1b", 0.8235, 0.5, 0.8397], ["F", "1b", 0.9892, 0.5, 0.5559]], "relaxed_in": "r²SCAN", "starting_structure": "a calculated one from the Materials Project"}, "values": {"mean_charges_e": {"Gd": 2.24, "O": -1.36, "S": -1.32, "F": -0.81}, "charges_of_unlike_sites_e": {"Gd1": 2.23, "Gd2": 2.23, "Gd3": 2.22, "Gd4": 2.23, "Gd5": 2.24, "Gd6": 2.27}, "mean_basin_volumes_Å3": {"Gd": 14.0, "O": 12.3, "S": 24.6, "F": 12.8}}, "ground_state": {"method": "r²SCAN", "program": "our DFT code", "energy_above_hull_meV_per_atom": 1, "magnetic_order": "antiferromagnetic", "kind_of_order_is_decided_in_this_method": false}, "notes_on_the_results": {"notes": ["The basins leave out 2% of the cell, where the density is under 0.001 electrons per bohr³.", "The remaining notes are on the crystal's structure and ground state.", "The magnetic order is undecided, since the lowest states are too close to rank with confidence.", "The gap depends on the order: in r²SCAN and on the same k-points, another state, with a net moment of 7.0 μB per formula unit, has a gap that is 0.07 eV narrower."]}, "run_times": {"this_property": ["Our DFT code, r²SCAN single point with Bader charges (40 atoms, 72 k-points, spin-polarised): 4.7 min on 16 vCPUs (Intel Xeon)."]}}